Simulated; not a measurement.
{"formula": "LiPdO2", "space_group": "P-1", "property": "effective masses", "method": {"name": "r²SCAN without spin–orbit coupling or phonons, as the bare bands' conductivity masses, averaged over each edge's carriers at 300 K", "program": "The DFT code and BoltzTraP2 26.3.1"}, "notes": ["A carrier's mass is the harmonic mean over directions.", "The distance to the next band is the least at one k-point, among the states within 0.1 eV of the edge.", "Coordinates of k are in the reciprocal axes of the conventional cell."], "caution": "Some of these results are doubtful; see the notes after them.", "values": {"electron_mass_mₑ": 2.5, "electron_masses_by_direction_mₑ": {"at 10° from the normal to the bc plane": 1.4, "at 9° from b": 3.2, "at 13° from c": 5.2}, "electron_density_of_states_mass_mₑ": 4.2, "effective_density_of_conduction_states_at_300_K_per_cm3": 2.1e+20, "conduction_bottom_at": "near k = (−0.33, 0.4, 0.39)", "distance_to_the_next_conduction_band_eV": 0.63, "hole_mass_mₑ": 1.6, "hole_masses_by_direction_mₑ": {"at 6° from a": 0.75, "at 13° from [11−1]": 3.4, "at 12° from [1−1−1]": 5.1}, "hole_density_of_states_mass_mₑ": 2.2, "effective_density_of_valence_states_at_300_K_per_cm3": 8.3e+19, "valence_top_at": "zone-boundary point k = (0.5, 0, 0.5)", "distance_to_the_next_valence_band_eV": 0.41}, "structure": {"cell": {"a": 3.138, "b": 5.022, "c": 5.532, "alpha": 78.33, "beta": 77.57, "gamma": 90.32}, "sites": [["Li", "2i", 0.1893, 0.4874, 0.2096], ["Pd", "1a", 0, 0, 0], ["Pd", "1f", 0.5, 0, 0.5], ["O", "2i", 0.0494, 0.8201, 0.3544], ["O", "2i", 0.2994, 0.7155, 0.8213]], "relaxed_in": "r²SCAN", "starting_structure": "a calculated one from the Alexandria database"}, "ground_state": {"method": "r²SCAN", "program": "dft", "energy_above_hull_meV_per_atom": 94, "magnetic_order": "none"}, "notes_on_the_results": {"notes": ["The gap of these bands, 0.27 eV, is well under HSE06's with spin–orbit coupling, 1.30, so their edges may be other states than the real ones, or have other shapes.", "The remaining notes are on the crystal's structure and ground state.", "In r²SCAN, a gap as narrow as this crystal's is often half the real one, or less."], "on_the_method": {"known_error": "These bands' gap is far from HSE06's, which our tests don't cover, and a light band's mass can then be off by a factor of two or more."}}, "run_times": {"this_property": ["r²SCAN single point with band energies, 5 runs (8 atoms, 270 k-points): from 3 s (bands at 332 k-points) to 12 s (bands at 181 k-points) on 16 vCPUs, summing to 39 s.", "r²SCAN single point with band energies (8 atoms, 270 k-points, bands at 1 k-point): 16 s on 4 vCPUs (Intel Xeon).", "BoltzTraP2, band interpolation and Boltzmann transport (8 atoms, 2 bands, 769 irreducible k-points): 24 s on 4 vCPUs (AMD EPYC).", "Together these used 13 vCPU-minutes."]}}